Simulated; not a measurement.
{"formula": "Zn2InAl2", "space_group": "I4/mmm", "property": "electric field gradients and quadrupole couplings", "method": {"name": "r²SCAN", "program": "dft", "known_error": "In our tests on 74 crystals, 83 quadrupole couplings of various elements lay typically 10% from the measured ones, and within 25% four times in five, though small ones can be far off."}, "notes": ["The gradients are for atoms at rest. Vzz is the tensor's principal value of largest size. A coupling is the size of eQVzz/h, for the isotope's tabulated quadrupole moment Q (Stone, IAEA, INDC(NDS)-0833, 2021).", "Spin–orbit coupling is left out, which can move the gradients at and beside In. In our tests it moved some heavy elements' by next to nothing, and Bi's in Bi₂Se₃ by over half."], "caution": "Some of these results are doubtful; see the notes after them.", "structure": {"cell": {"a": 3.978, "c": 11.558}, "sites": [["Zn", "4e", 0, 0, 0.3953], ["In", "2a", 0, 0, 0], ["Al", "4d", 0, 0.5, 0.25]], "relaxed_in": "r²SCAN", "starting_structure": "a calculated one from the Open Quantum Materials Database"}, "values": {"sites": {"Zn": {"Vzz_1e21_V_per_m2": -5.04, "asymmetry": 0.0, "isotope": "67Zn", "quadrupole_coupling_size_MHz": 14.9, "highest_NQR_line_MHz": 4.46}, "In": {"Vzz_1e21_V_per_m2": 1.6, "asymmetry": 0.0, "isotope": "115In", "quadrupole_coupling_size_MHz": 29.9, "highest_NQR_line_MHz": 4.98}, "Al": {"Vzz_1e21_V_per_m2": 0.67, "asymmetry": 0.0, "Vzz_axis": "along c", "isotope": "27Al", "quadrupole_coupling_size_MHz": 2.38, "highest_NQR_line_MHz": 0.715}}}, "ground_state": {"method": "r²SCAN", "program": "dft", "energy_above_hull_meV_per_atom": 77, "magnetic_order": "none"}, "notes_on_the_results": {"notes": ["By Löwdin's projections, Al's p orbital along the axis of Vzz holds 0.87 electrons, and the two across it 0.80 each on average. These counts move charge from anions to cations, so they compare only between sites with like neighbours, and to about 0.03 electron. In our tests an imbalance of under 0.2 electron followed the gradient poorly.", "At Zn and In, a coarser mesh of k-points may change the gradient by up to a quarter, or by 0.04 × 10²¹ V/m² where it is small."]}, "run_times": {"this_property": ["r²SCAN single point with electric field gradients, 2 runs (5 atoms): 11 s (2,048 k-points) and 24 s (4,608 k-points) on 4 vCPUs (AMD EPYC).", "r²SCAN single point (5 atoms, 972 k-points): 11 s on 4 vCPUs (AMD EPYC).", "Together these used 3.1 vCPU-minutes."]}}